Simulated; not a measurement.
{"material": "amorphous SiO₂/largely crystalline HfO₂ with an oxide layer of 75% Ge and 25% Ba", "family": "dipole layers between amorphous silica and largely crystalline hafnia", "design": {"dopant": "Ba", "codopant": "Ge", "share": 75}, "added_cations_1e14_per_cm2": {"Ba": 1.81, "Ge": 5.44}, "method": "Learned potentials made this structure. NEP89 quenched the two films, and PET-MAD relaxed them, and then, with every mass set to 25 u, melted the middle of the stack at 5000 K, held it at 3200 K for 4.5 ps, cooled it to 1400 K in 9 ps and then to 100 K, and relaxed it. r²SCAN at 500 eV (PAW, Γ point, dipole correction) then relaxed it for up to 12 steps, towards 0.12 eV/Å. Atoms tagged 0 stayed where the potentials put them, and those tagged 2 moved as one body. The undoped stacks' and crystalline oxides' values were calculated beforehand in the DFT code, with the same PAW files. A threshold shift is the vacuum step of a blank, which is the same stack with a layer of HfO₂, less this stack's.", "check_against_measurements": "This method missed its check: for six elements, differences between mean shifts were 0.32 V off, where 0.25 was allowed and predicting no change gives 0.44. That supports a large change's direction, and not its size. The other quantities are unchecked. No measured shift was compared for Ba. No measured shift was compared for Ge.", "limits": "There is no silicon channel, gate metal or fixed charge, and the layer was put at the interface by hand. The potentials have no explicit long-range electrostatics. PET-MAD's energies favour large dipoles more than r²SCAN's do, so it probably exaggerates differences between layers. The slab's free faces can set its gap. The melt's height is fixed by an assumed volume for each oxide, which the added thickness mostly repeats.", "note": "This is one small glass. Its step scatters from glass to glass by 0.6 to 1.2 V, depending on the layer, so only the mean of many is a prediction. A state's shares are as the DFT code divides it among the atoms, and another division would give other shares.", "zero_of_the_shifts": "The blank only adds HfO₂ to HfO₂, which should shift nothing, yet its vacuum step lies 0.26 ± 0.05 V from that of the stack with no layer, for an unknown cause. So the zero of these shifts is unsure by about that much, and those from the blank were mostly more negative than the measured ones.", "threshold_shift_of_all_cells_V": {"mean": -0.513, "standard_error": 0.077, "cells": 126, "mean_from_the_stack_with_no_layer": -0.243}, "r2SCAN": {"vacuum_step_hafnia_less_silica_eV": -0.943, "slab_gap_eV": 3.632, "highest_filled_state_shares": {"O": 0.95, "Si": 0.03, "Hf": 0.0, "Ge": 0.0, "Ba": 0.02}, "lowest_empty_state_shares": {"O": 0.47, "Si": 0.01, "Hf": 0.42, "Ge": 0.1, "Ba": 0.0}, "threshold_shift_V": -0.607, "largest_force_left_eV_per_angstrom": 0.086, "dopants": {"Ba": {"effective_coordination_number": 6.41, "oxygen_bond_angstrom": 2.781, "share_of_its_oxygens_on_Si": 0.85, "share_of_its_oxygens_on_Hf": 0.31}, "Ge": {"effective_coordination_number": 4.37, "oxygen_bond_angstrom": 1.789, "share_of_its_oxygens_on_Si": 0.22, "share_of_its_oxygens_on_Hf": 0.7}}, "Si_O_Si_bridges": 42, "oxygens_on_one_Si": 11, "O_O_bonds": 0}, "structure_from_the_learned_potentials": {"cell_angstrom": [10.5, 10.5, 29.0], "elements": "O O Si O O O O O O O Si O O O Si Si O O Si Si O O Si Si O O Si O Si Si O Si Si Si Si Si O Si Si O Si O Si O O O O O Si O O O O O O Si O O O O O O O Si O O Si O O O O O Hf O O Hf O O O O O Hf Hf Hf O Hf O O O O Hf O O O Hf O O Hf Hf O O O O O O O Hf O O O Hf Hf Hf O O O O O O O O Hf O O O Hf Hf Hf O Hf O Hf O O Hf O O O O Hf Hf Hf O O O O Ge O Ge O O O O Ge O Ge Ge O O O O O Ba Ge Ba O", "tags": "0101110100101101000010010111110001110000000001010000111101111101111110002112122122111122222122111122112112122111211221212211211212222112112212211111111111111111111111", "positions_angstrom": [[8.918, 8.432, 8.214], [0.925, 0.885, 15.56], [9.775, 1.052, 6.98], [7.741, 9.939, 9.927], [9.88, 9.039, 11.039], [5.642, 10.485, 13.991], [4.837, 8.443, 7.812], [10.28, 5.886, 15.03], [6.283, 1.078, 8.428], [0.777, 1.049, 6.393], [4.27, 9.613, 13.809], [5.702, 6.305, 5.384], [0.754, 0.633, 11.027], [4.854, 6.422, 9.729], [7.134, 6.383, 6.256], [1.335, 9.92, 14.897], [3.78, 4.45, 5.129], [2.109, 9.531, 5.268], [1.842, 8.138, 6.11], [5.511, 2.351, 7.782], [5.597, 0.644, 10.86], [2.535, 3.349, 7.082], [4.111, 5.93, 5.779], [8.673, 3.462, 10.245], [6.579, 3.515, 7.559], [0.741, 9.729, 13.334], [0.476, 1.519, 9.738], [3.816, 6.679, 12.082], [10.277, 10.308, 12.073], [8.753, 8.66, 9.86], [4.159, 5.885, 7.403], [8.142, 3.76, 7.282], [2.794, 3.078, 8.652], [8.678, 6.034, 14.723], [1.06, 4.414, 10.811], [7.989, 6.179, 11.665], [8.94, 2.442, 6.681], [2.239, 0.499, 5.966], [9.228, 8.556, 6.623], [8.087, 7.658, 5.854], [5.133, 6.892, 8.246], [8.111, 5.044, 6.256], [3.501, 2.99, 5.818], [4.367, 2.756, 8.851], [4.866, 2.257, 6.308], [10.318, 2.996, 10.341], [2.849, 6.98, 5.46], [2.243, 4.184, 9.692], [3.508, 9.333, 8.141], [3.264, 0.193, 7.247], [6.653, 6.576, 7.798], [2.259, 8.384, 7.678], [8.256, 7.22, 10.455], [0.327, 5.784, 10.613], [1.261, 4.01, 12.325], [4.56, 9.907, 10.958], [0.204, 7.961, 6.166], [5.461, 8.565, 11.014], [7.767, 2.133, 10.365], [2.976, 9.891, 14.777], [3.828, 9.918, 17.943], [8.299, 6.96, 16.026], [8.663, 4.085, 8.792], [6.902, 0.812, 9.918], [3.544, 9.776, 9.691], [8.341, 4.582, 11.366], [5.119, 7.0, 11.19], [1.878, 1.793, 9.044], [6.646, 2.74, 17.915], [9.102, 10.183, 6.371], [2.8, 1.732, 5.035], [9.939, 0.973, 8.6], [10.267, 7.999, 23.538], [7.019, 5.343, 18.22], [8.452, 10.031, 20.366], [6.767, 2.752, 23.54], [1.138, 2.633, 19.924], [1.52, 4.045, 23.912], [3.267, 1.276, 22.151], [4.782, 8.111, 13.941], [10.265, 9.251, 21.954], [3.267, 2.75, 23.538], [0.089, 7.032, 16.761], [6.258, 6.895, 16.925], [4.841, 3.91, 16.03], [10.146, 3.837, 19.555], [8.517, 1.606, 23.965], [3.267, 6.527, 22.153], [6.768, 6.526, 22.152], [8.515, 9.295, 23.912], [8.517, 5.414, 22.44], [8.523, 5.321, 20.317], [10.268, 6.529, 22.149], [1.516, 1.604, 23.963], [3.476, 6.413, 19.239], [8.477, 2.748, 19.604], [5.182, 1.078, 16.287], [4.642, 2.642, 17.588], [3.267, 8.0, 23.54], [5.017, 1.604, 23.964], [1.484, 10.387, 20.297], [6.448, 2.616, 14.087], [10.266, 1.278, 22.152], [4.96, 5.238, 20.303], [6.393, 6.288, 11.89], [5.018, 6.854, 23.964], [2.973, 5.091, 16.294], [6.766, 9.25, 21.956], [10.266, 4.001, 21.958], [9.767, 5.303, 18.069], [10.272, 9.426, 19.705], [8.396, 1.414, 17.867], [6.768, 7.999, 23.539], [1.85, 5.187, 20.225], [9.862, 7.698, 18.66], [5.013, 4.045, 23.913], [8.514, 4.046, 23.914], [7.936, 1.065, 15.903], [6.767, 1.277, 22.152], [4.795, 7.967, 19.766], [8.519, 6.854, 23.965], [5.017, 0.164, 22.439], [4.853, 2.706, 19.642], [3.391, 4.299, 18.245], [3.267, 4.0, 21.954], [3.276, 9.485, 19.813], [6.557, 9.182, 19.93], [1.516, 0.164, 22.437], [5.042, 10.459, 20.403], [5.017, 5.414, 22.44], [5.016, 9.294, 23.913], [8.516, 0.165, 22.439], [6.767, 3.999, 21.956], [2.156, 7.904, 19.48], [6.603, 3.914, 19.676], [1.515, 9.295, 23.91], [4.363, 6.48, 17.397], [2.718, 1.822, 17.804], [3.267, 9.249, 21.955], [10.267, 2.75, 23.54], [2.898, 3.412, 20.018], [1.516, 5.415, 22.44], [1.516, 6.854, 23.964], [7.327, 7.708, 18.72], [10.222, 2.598, 17.572], [9.199, 0.768, 12.683], [8.509, 6.348, 18.843], [3.702, 9.989, 12.317], [6.462, 1.157, 14.971], [6.741, 10.49, 18.322], [2.928, 6.17, 14.642], [0.751, 8.664, 15.758], [5.859, 6.11, 15.104], [6.056, 4.265, 14.646], [1.747, 3.536, 15.881], [5.366, 10.075, 17.247], [4.452, 6.37, 13.786], [1.754, 6.253, 17.321], [8.665, 6.565, 13.125], [5.962, 8.758, 16.364], [9.799, 0.057, 18.204], [4.926, 4.68, 13.373], [10.03, 2.862, 13.892], [1.291, 2.126, 16.841], [1.099, 6.896, 12.736], [7.888, 4.601, 14.718]]}, "structure_after_r2SCAN": {"cell_angstrom": [10.5, 10.5, 29.0], "elements": "O O Si O O O O O O O Si O O O Si Si O O Si Si O O Si Si O O Si O Si Si O Si Si Si Si Si O Si Si O Si O Si O O O O O Si O O O O O O Si O O O O O O O Si O O Si O O O O O Hf O O Hf O O O O O Hf Hf Hf O Hf O O O O Hf O O O Hf O O Hf Hf O O O O O O O Hf O O O Hf Hf Hf O O O O O O O O Hf O O O Hf Hf Hf O Hf O Hf O O Hf O O O O Hf Hf Hf O O O O Ge O Ge O O O O Ge O Ge Ge O O O O O Ba Ge Ba O", "tags": "0101110100101101000010010111110001110000000001010000111101111101111110002112122122111122222122111122112112122111211221212211211212222112112212211111111111111111111111", "positions_angstrom": [[8.918, 8.432, 8.214], [0.777, 0.58, 15.548], [9.775, 1.052, 6.98], [7.686, 9.89, 9.913], [9.84, 8.967, 10.988], [5.574, 10.15, 13.938], [4.837, 8.443, 7.812], [10.107, 5.58, 14.943], [6.283, 1.078, 8.428], [0.777, 1.049, 6.393], [4.14, 9.378, 13.753], [5.702, 6.305, 5.384], [0.723, 0.566, 11.013], [4.858, 6.371, 9.7], [7.134, 6.383, 6.256], [1.217, 9.658, 14.851], [3.78, 4.45, 5.129], [2.109, 9.531, 5.268], [1.842, 8.138, 6.11], [5.511, 2.351, 7.782], [5.565, 0.589, 10.869], [2.535, 3.349, 7.082], [4.111, 5.93, 5.779], [8.652, 3.421, 10.229], [6.579, 3.515, 7.559], [0.653, 9.572, 13.276], [0.478, 1.489, 9.744], [3.682, 6.507, 11.948], [10.228, 10.218, 12.032], [8.692, 8.608, 9.847], [4.159, 5.885, 7.403], [8.142, 3.76, 7.282], [2.794, 3.078, 8.652], [8.508, 5.777, 14.628], [1.024, 4.386, 10.781], [7.881, 6.115, 11.634], [8.94, 2.442, 6.681], [2.239, 0.499, 5.966], [9.228, 8.556, 6.623], [8.087, 7.658, 5.854], [5.133, 6.892, 8.246], [8.111, 5.044, 6.256], [3.501, 2.99, 5.818], [4.367, 2.756, 8.851], [4.866, 2.257, 6.308], [10.301, 2.96, 10.337], [2.849, 6.98, 5.46], [2.211, 4.189, 9.665], [3.508, 9.333, 8.141], [3.264, 0.193, 7.247], [6.653, 6.576, 7.798], [2.259, 8.384, 7.678], [8.158, 7.179, 10.442], [0.241, 5.726, 10.575], [1.23, 3.984, 12.294], [4.514, 9.863, 10.968], [0.204, 7.961, 6.166], [5.375, 8.496, 11.029], [7.76, 2.085, 10.347], [2.857, 9.648, 14.737], [3.555, 9.598, 17.747], [8.11, 6.66, 15.946], [8.663, 4.085, 8.792], [6.868, 0.774, 9.924], [3.517, 9.767, 9.685], [8.257, 4.531, 11.331], [5.028, 6.927, 11.176], [1.884, 1.789, 9.067], [6.42, 2.457, 17.765], [9.102, 10.183, 6.371], [2.8, 1.732, 5.035], [9.939, 0.973, 8.6], [9.986, 7.661, 23.366], [6.785, 5.033, 18.054], [8.181, 9.747, 20.187], [6.485, 2.413, 23.369], [0.881, 2.311, 19.832], [1.238, 3.706, 23.741], [2.985, 0.938, 21.979], [4.563, 7.853, 13.835], [9.984, 8.912, 21.783], [2.985, 2.412, 23.367], [-0.096, 6.734, 16.665], [6.035, 6.598, 16.79], [4.644, 3.623, 15.851], [9.923, 3.539, 19.443], [8.236, 1.267, 23.793], [2.985, 6.189, 21.981], [6.486, 6.188, 21.981], [8.234, 8.956, 23.741], [8.236, 5.076, 22.268], [8.26, 5.019, 20.158], [9.986, 6.19, 21.977], [1.234, 1.265, 23.791], [3.213, 6.095, 19.06], [8.234, 2.452, 19.482], [4.961, 0.798, 16.141], [4.445, 2.364, 17.432], [2.986, 7.662, 23.368], [4.735, 1.266, 23.792], [1.216, 10.063, 20.127], [6.234, 2.335, 13.954], [9.985, 0.939, 21.98], [4.69, 4.928, 20.137], [6.292, 6.216, 11.891], [4.736, 6.516, 23.793], [2.791, 4.79, 16.14], [6.484, 8.911, 21.784], [9.984, 3.663, 21.786], [9.547, 4.989, 17.92], [10.009, 9.111, 19.554], [8.17, 1.105, 17.788], [6.487, 7.661, 23.368], [1.572, 4.844, 20.035], [9.628, 7.379, 18.522], [4.731, 3.707, 23.742], [8.232, 3.708, 23.743], [7.758, 0.812, 15.817], [6.486, 0.939, 21.981], [4.532, 7.657, 19.574], [8.238, 6.515, 23.793], [4.735, -0.174, 22.268], [4.637, 2.406, 19.493], [3.191, 4.003, 18.077], [2.985, 3.662, 21.783], [3.003, 9.172, 19.626], [6.286, 8.871, 19.761], [1.234, -0.174, 22.266], [4.759, 10.139, 20.227], [4.735, 5.076, 22.269], [4.734, 8.956, 23.741], [8.234, -0.173, 22.268], [6.485, 3.661, 21.785], [1.888, 7.586, 19.287], [6.363, 3.613, 19.535], [1.233, 8.956, 23.739], [4.144, 6.173, 17.23], [2.509, 1.541, 17.837], [2.985, 8.91, 21.784], [9.985, 2.412, 23.369], [2.657, 3.074, 19.833], [1.234, 5.076, 22.269], [1.234, 6.516, 23.793], [7.096, 7.397, 18.59], [10.011, 2.291, 17.486], [9.151, 0.681, 12.63], [8.27, 6.021, 18.665], [3.604, 9.902, 12.294], [6.308, 0.903, 14.874], [6.472, 10.208, 18.174], [2.76, 5.864, 14.491], [0.622, 8.352, 15.625], [5.668, 5.833, 14.956], [5.873, 3.998, 14.467], [1.583, 3.188, 15.819], [5.109, 9.781, 17.087], [4.28, 6.1, 13.641], [1.557, 5.921, 17.186], [8.554, 6.457, 13.098], [5.743, 8.457, 16.244], [9.572, -0.272, 18.043], [4.78, 4.433, 13.17], [10.045, 2.741, 13.872], [1.099, 1.809, 16.825], [0.959, 6.812, 12.729], [7.714, 4.354, 14.522]]}, "run_times": ["melt and quench of 2 cells with the learned potential PET-MAD, 64 runs (166 atoms): 2,185 to 6,612 s each on 4 vCPUs (AMD EPYC, Intel Xeon).", "r²SCAN relaxation, 128 runs (166 atoms): 106 to 1,053 s each on 16 vCPUs (AMD EPYC, Intel Xeon).", "HSE06 single point, 4 runs (166 atoms): 388 to 528 s each on 16 vCPUs (AMD EPYC)."]}